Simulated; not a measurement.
{"formula": "ZnInAsTe", "space_group": "R3m", "property": "core-level binding energy in X-ray photoemission", "of": {"line": "As 3d5/2"}, "method": {"name": "HSE06 without the valence electrons' spin–orbit coupling, with a core electron taken out of one atom in a supercell of 48 atoms, and the valence electrons relaxed (ΔSCF)", "program": "dft", "known_error": "In our tests without moments, this calculation in HSE06 put 15 measured lines of elements past Ti too low by 0.4 to 2.8 eV, so only differences between one element's crystals should be set against measurements."}, "notes": ["The hole leaves the supercell charged. The DFT code adds 0.18 eV for its periodic images, with the electrons' permittivity of 10.0 to 10.3 that it gives in r²SCAN.", "Counted from the valence band's top, an energy tells as much of that top as of the atom's charge, and a spectrum that is counted from the Fermi level would lie higher.", "If the valence band's top is mainly of the p states of Te, spin–orbit coupling would raise it, and the energy with it, by tenths of an eV.", "The energies are the calculation's own, with no measured line to set their scale. In the supercell, the DFT code's search for a lower state of the electrons was off. Satellites, vibrations and surfaces are left out.", "The remaining notes are on the crystal's structure and ground state.", "Without spin–orbit coupling, a narrow gap in r²SCAN+rVV10 of a compound of Sb, Te, Hg or Tl can be too wide as well as too narrow.", "With spin–orbit coupling a gap in r²SCAN+rVV10 is usually too narrow, so it needn't be nearer the real one than the gap without."], "structure": {"cell": {"a": 4.303, "c": 21.095}, "sites": [["Zn", "3a", 0, 0, 0], ["In", "3a", 0, 0, 0.4875], ["As", "3a", 0, 0, 0.1149], ["Te", "3a", 0, 0, 0.6227]], "relaxed_in": "r²SCAN+rVV10", "starting_structure": "a calculated one, made by putting other elements into a structure from the Materials Project or the Crystallography Open Database and relaxing it with the learned potential PET-OMat"}, "values": {"binding_energy_from_the_valence_band_top_eV": 39.67, "counted_from": "the valence band's top"}, "ground_state": {"method": "r²SCAN+rVV10", "program": "dft", "energy_above_hull_meV_per_atom": 10, "magnetic_order": "none"}, "notes_on_the_results": {"notes": ["The same calculation in plain r²SCAN gives 40.78 eV. Part of that difference is the core's own, and alike in all of the element's crystals."]}, "run_times": {"this_property": ["HSE06 single point (4 atoms, 96 k-points): 12 s on 16 vCPUs (AMD EPYC).", "r²SCAN DFPT permittivity and Born charges with their ground state (4 atoms, 256 k-points, 256-point k-mesh for the density and further k-points of its own for the field's response): 95 s on 4 vCPUs (AMD EPYC).", "pydefect, image-charge correction: 2 s on 4 vCPUs (Intel Xeon).", "HSE06 ΔSCF core-level binding energy from a ground state and a spin-polarised core-hole run (48 atoms, 8 k-points): 86 min on 32 vCPUs (Intel Xeon).", "r²SCAN+rVV10 single point (4 atoms, 96 k-points): 11 s on 4 vCPUs (AMD EPYC).", "r²SCAN single point (4 atoms, 96 k-points): 9 s on 4 vCPUs (AMD EPYC).", "r²SCAN ΔSCF core-level binding energy from a ground state and a spin-polarised core-hole run (48 atoms, 8 k-points): 1.9 min on 16 vCPUs (AMD EPYC).", "Together these used 47 vCPU-hours."]}}